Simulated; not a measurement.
{"formula": "Rb3NaSe2", "space_group": "Ibam", "property": "Bader charges", "method": {"name": "r²SCAN+rVV10, with Bader's analysis of the density", "program": "our DFT code", "known_error": "In our tests on over 100 crystals, our DFT code's and VASP's mean charges of an element differed by 0.01 e in the median, and by about 0.3 e at most, in perchlorates, where our DFT code's match a calculation with all the electrons."}, "notes": ["A Bader charge is not an oxidation state: in a salt it's usually smaller, and in an alloy it also counts how the atoms share the space.", "Our own script averages the atoms' charges, and gives any maximum of the density on a bond between two like atoms of a non-metal or metalloid to those atoms.", "The remaining notes are on the crystal's structure and ground state.", "The gap in r²SCAN+rVV10 is typically 20 to 30% too narrow, by our tests."], "structure": {"cell": {"a": 7.769, "b": 15.789, "c": 6.977}, "sites": [["Rb", "4a", 0, 0, 0.25], ["Rb", "8j", 0.2069, 0.3206, 0], ["Na", "4b", 0.5, 0, 0.25], ["Se", "8j", 0.2118, 0.6105, 0]], "relaxed_in": "r²SCAN+rVV10", "starting_structure": "a calculated one from the Alexandria database"}, "values": {"mean_charges_e": {"Rb": 0.76, "Na": 0.82, "Se": -1.55}, "mean_basin_volumes_Å3": {"Rb": 31.5, "Na": 10.5, "Se": 53.1}}, "ground_state": {"method": "r²SCAN+rVV10", "program": "our DFT code", "energy_above_hull_meV_per_atom": 41, "magnetic_order": "none"}, "run_times": {"this_property": ["Our DFT code, r²SCAN+rVV10 single point with Bader charges (12 atoms, 96 k-points): 46 s on 4 vCPUs (Intel Xeon)."]}}